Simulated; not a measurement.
{"formula": "La3AuSn3", "space_group": "C2/m", "property": "Bader charges", "method": {"name": "r²SCAN, with Bader's analysis of the density", "program": "our DFT code", "known_error": "In our tests on over 100 crystals, our DFT code's and VASP's mean charges of an element differed by 0.01 e in the median, and by about 0.3 e at most, in perchlorates, where our DFT code's match a calculation with all the electrons."}, "notes": ["Sites are numbered by element in the order of the structure's list, and are given only where an element's atoms differ by 0.05 e or more.", "A Bader charge is not an oxidation state: in a salt it's usually smaller, and in an alloy it also counts how the atoms share the space.", "Our own script averages the atoms' charges, and gives any maximum of the density on a bond between two like atoms of a non-metal or metalloid to those atoms.", "Electrons between the atoms, as in an electride, count as an atom's unless the density has a maximum there.", "The values leave out spin–orbit coupling."], "structure": {"cell": {"a": 11.798, "b": 4.753, "c": 15.646, "beta": 110.07}, "sites": [["La", "4i", 0.0329, 0, 0.383], ["La", "4i", 0.0984, 0, 0.9228], ["La", "4i", 0.241, 0, 0.2304], ["Au", "4i", 0.2614, 0, 0.6112], ["Sn", "4i", 0.3597, 0, 0.4579], ["Sn", "4i", 0.3748, 0, 0.9237], ["Sn", "4i", 0.4733, 0, 0.7676]], "relaxed_in": "r²SCAN", "starting_structure": "a calculated one from the Alexandria database"}, "values": {"mean_charges_e": {"La": 1.37, "Au": -1.21, "Sn": -0.97}, "charges_of_unlike_sites_e": {"La1": 1.45, "La2": 1.3, "La3": 1.37, "Sn1": -0.39, "Sn2": -1.36, "Sn3": -1.16}, "mean_basin_volumes_Å3": {"La": 25.6, "Au": 28.3, "Sn": 33.6}}, "ground_state": {"method": "r²SCAN", "program": "our DFT code", "energy_above_hull_meV_per_atom": 27, "magnetic_order": "none"}, "run_times": {"this_property": ["Our DFT code, r²SCAN single point with Bader charges (14 atoms, 288 k-points): 28 s on 16 vCPUs (AMD EPYC)."]}}